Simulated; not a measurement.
{"formula": "TaNb2Mn", "space_group": "I4/mmm", "property": "optical response and colour of a metal", "method": {"name": "r²SCAN", "program": "dft", "known_error": "In our tests on 21 metals, its reflectance near 633 nm missed the measured one by 4 percentage points in the median, but by 19 to 28 in copper, TiN and AuAl₂, and in an earlier test by 38 in VN."}, "notes": ["The spectrum is that of independent particles, without local fields or spin–orbit coupling. The free electrons' damping isn't calculated, but taken as 0.1 eV. The transitions between bands are smeared by 0.1 eV, and their lifetimes, which would smooth peaks and dips, are left out.", "A reflectance is a flat surface's at normal incidence, and the colour is that of its mirror reflection in daylight. They and ε are means over polarisations. The film is free-standing and has that mean ε, and the sunlight is AM1.5G. The sphere is far smaller than the wavelength, and a value for a range is a mean over photon energy.", "The lowest plasmon is taken as the first energy at which ε₁ rises through zero with an ε₂ under 2, or under 5 if that zero is sharp. The strongest peak of energy loss can lie far higher. Over 8 eV ε₁ often grazes zero, so the plasmon can be many eV wide, and another zero could have counted. Its energy hasn't been tested against measurement."], "structure": {"cell": {"a": 4.451, "c": 13.022}, "sites": [["Ta", "4e", 0, 0, 0.1354], ["Nb", "4c", 0, 0.5, 0], ["Nb", "4e", 0, 0, 0.3659], ["Mn", "4d", 0, 0.5, 0.25]], "relaxed_in": "r²SCAN", "starting_structure": "a calculated one from the Alexandria database"}, "values": {"unscreened_plasma_energy_of_free_electrons_eV": 6.29, "least_unscreened_plasma_energy_over_polarisations_eV": 4.87, "polarisation_of_plasmon_and_onset": "across c", "lowest_plasmon_eV": 11.09, "interband_onset_eV": null, "reflectance_percent": {"450 nm": 57, "550 nm": 58, "633 nm": 58, "650 nm": 59}, "permittivity_at_633_nm": {"ε1": -0.63, "ε2": 26}, "interband_ε2": {"0.5 eV": 44, "0.75 eV": 45, "1 eV": 36, "1.25 eV": 39, "1.5 eV": 33, "2 eV": 26, "3 eV": 23, "5 eV": 14}, "plasmonic_quality_−ε1/ε2_at_633_nm": 0.02, "colour_CIELAB": {"L*": 81, "a*": 0, "b*": 1, "C*": 1}, "sunlight_absorbed_by_an_opaque_piece_percent": 35, "daylight_through_a_10_nm_film_percent": 16, "width_of_hyperbolic_range_eV": 0.0, "absorption_of_a_small_sphere_in_water_um2_per_um3": {"400 to 700 nm": 11, "700 to 1350 nm": 3.9}, "mean_interband_ε2_from_800_to_2500_nm": 39}, "ground_state": {"method": "r²SCAN", "program": "dft", "energy_above_hull_meV_per_atom": 103, "magnetic_order": "none"}, "notes_on_the_results": {"notes": ["The free electrons' plasma energy is 6.29 eV (6.9 across c and 4.9 along c). The plasmon is given for light polarised across c, where the crystal conducts best. With the transitions between bands, the lowest plasmon lies at 11.09 eV, where that polarisation's ε₁ rises through zero and ε₂, with the free electrons' part, is 1.9.", "For light polarised across c, the ε₂ of the transitions between bands is already over 1 at 0.3 eV, the lowest energy that is looked at, so no onset is given. A clear window, in which it stays under 1 just above the plasmon, is looked for only where the plasmon lies under 5 eV.", "At 633 nm, by axis, ε is −1.9 + 24i across c and 1.9 + 30i along c.", "The absorption of a small sphere of it in water has no strong, clear peak between 0.5 and 5 eV, but rises to 38 μm² per μm³ by 5 eV. The sphere's plasmon needs ε₁ near −3.5 and a small ε₂.", "From 1.67 eV to 2.35 eV, ε₁ is negative for one polarisation and positive for another, and that is the widest of several such stretches. But to count as hyperbolic it has to be larger in size than ε₂ in both, and no such range is 0.05 eV wide. Within that stretch it comes nearest at 1.92 eV, where ε is −2.6 + 24i across c and 2.0 + 30i along c."]}, "run_times": {"this_property": ["r²SCAN single point with independent-particle optics (8 atoms, 512 k-points, 136 bands, k·p interpolation between the k-points): 1.7 min on 4 vCPUs (AMD EPYC)."]}}